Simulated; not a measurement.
{"formula": "Li2SrSiTe4", "space_group": "I-42m", "property": "relaxed structure and formation energy", "method": {"name": "r²SCAN+rVV10", "program": "dft"}, "notes": ["A learned potential took the relaxation's first steps, and DFT finished it. No distortion of lower symmetry was looked for, except any that an order of spins or orbitals brings, so the crystal may be unstable against one.", "The values with spin–orbit coupling rest on a further run, with no atom moved. All the others leave it out.", "The hull is built from a list of measured and predicted phases of these elements, in the same method. Most of those were relaxed by a learned potential and then loosely by DFT, which in a few left the potential's cell as it was.", "Our list of phases has no other structure of this formula, so none was compared.", "Without spin–orbit coupling, a narrow gap in r²SCAN+rVV10 of a compound of Sb, Te, Hg or Tl can be too wide as well as too narrow."], "structure": {"cell": {"a": 7.452, "c": 8.541}, "sites": [["Li", "4d", 0, 0.5, 0.25], ["Sr", "2a", 0, 0, 0], ["Si", "2b", 0, 0, 0.5], ["Te", "8i", 0.1967, 0.1967, 0.3342]], "relaxed_in": "r²SCAN+rVV10", "before_relaxation": {"source": "a calculated one, made by putting other elements into a structure from the Materials Project or the Crystallography Open Database and relaxing it with the learned potential PET-OMat", "space_group": "I-42m", "cell": {"a": 7.469, "c": 8.775}, "sites": [["Li", "4d", 0, 0.5, 0.25], ["Sr", "2a", 0, 0, 0], ["Si", "2b", 0, 0, 0.5], ["Te", "8i", 0.1961, 0.1961, 0.334]]}}, "values": {"formation_energy_eV_per_atom": -0.994, "energy_above_hull_meV_per_atom": 0, "cohesive_energy_eV_per_atom": 3.5, "band_gap_eV": 0.88, "gap_is_direct": true, "least_direct_gap_eV": 0.88, "density_g_per_cm3": 4.48, "volume_Å3_per_atom": 29.64, "magnetic_order": "none", "formation_energy_with_spin_orbit_eV_per_atom": -0.987, "band_gap_with_spin_orbit_eV": 0.86, "least_direct_gap_with_spin_orbit_eV": 0.86, "dimensions_of_bonding": 3, "is_polar": false, "nearest_neighbours_Å": {"Si–Te": 2.51, "Li–Te": 2.79, "Sr–Te": 3.5}, "neighbours": {"Li": "4 Te at 2.79 Å [LiTe₄, with angles of 94 and 150°]", "Sr": "8 Te (4 at 3.50 and 4 at 3.53 Å) [SrTe₈ triangular dodecahedron]", "Si": "4 Te at 2.51 Å [SiTe₄ tetrahedron]", "Te": "1 Si at 2.51 Å, 2 Li at 2.79 Å and 2 Sr at 3.50 and 3.53 Å"}, "lowest_mixture_of_other_formulas": [{"formula": "LiSiTe2", "space_group": "P-1", "share_of_atoms": 0.5, "formation_energy_eV_per_atom": -0.521, "structure_is_by_analogy": true}, {"formula": "SrTe", "space_group": "Fm-3m", "share_of_atoms": 0.25, "formation_energy_eV_per_atom": -2.04, "structure_is_from": "the Materials Project"}, {"formula": "Li2Te", "space_group": "Fm-3m", "share_of_atoms": 0.188, "formation_energy_eV_per_atom": -1.178, "structure_is_from": "the Materials Project"}, {"formula": "Te", "share_of_atoms": 0.062}], "energy_above_that_mixture_meV_per_atom": -3}, "notes_on_the_results": {"notes": ["Through its 4 Te, Li shares edges with 4 Sr, and corners with 4 Li (Li–Te–Li 142°) and 4 Si. Through its 8 Te, Sr shares edges with 8 Li and 2 Si, and corners with 8 Sr and 4 Si. Through its 4 Te, Si shares edges with 2 Sr, and corners with 8 Li and 4 Sr.", "The formation energy is relative to bcc Li, fcc Sr (ferromagnetic in r²SCAN+rVV10, unlike the real metal; the moments lower that metal by about 8 meV per Sr atom), diamond Si and trigonal Te.", "No moments survive from a start with parallel spins.", "The band gap is direct, at the zone-boundary point k = (0, 0, 1). Here k is in the reciprocal axes of the conventional cell."], "on_the_method": {"known_error": "On compounds with a large volume per atom in our tests, it missed measured formation enthalpies by 0.06 eV per atom and volumes by 1.7% on average. Its competing phases and elements may have used any of our builds. Put on one zero, their energies agreed within 0.13 meV per atom in nine of ten, but about one magnetic run in fifty ended in another state."}}, "run_times": {"relaxation_and_ground_state": ["The learned potential PET-MAD, first guess at the structure, which DFT may not use (8 atoms): 10 s on 4 vCPUs (AMD EPYC).", "r²SCAN+rVV10 single point, 3 runs (8 atoms): from 5 s (45 k-points, spin-polarised) to 18 s (192 k-points) on 4 vCPUs, summing to 35 s.", "r²SCAN+rVV10 relaxation (8 atoms, 45 k-points, 5 steps): 25 s on 4 vCPUs (Intel Xeon Platinum 8175M).", "r²SCAN+rVV10 single point with band energies, 2 runs (8 atoms, 5×5×5 k-mesh): 13 s (bands at 3 k-points) and 28 s (bands at 59 k-points) on 4 vCPUs (Intel Xeon).", "r²SCAN+rVV10+SOC single point with band energies (8 atoms, 75 k-points, bands at 8 k-points): 12 s on 16 vCPUs (Intel Xeon).", "Together these used 11 vCPU-minutes."]}}